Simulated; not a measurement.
{"formula": "Na3Tl3VCl8", "space_group": "R-3m", "property": "magnetocrystalline anisotropy and orbital moments", "method": {"name": "r²SCAN with spin–orbit coupling, in the projected form, by second variation", "program": "dft", "known_error": "On insulators with first-row d³ or high-spin d⁵ ions in our tests, it missed the measured anisotropy by up to 0.35 meV per magnetic atom. On eight of those in the DFT code, second variation missed by up to 0.13 meV, which was half of that crystal's measured value, and gave the wrong sign for one with a tiny anisotropy. r²SCAN has no unique form for spins that can tilt. On 60 random magnets with small cells, in the DFT code but with older PAW data and coarser k-meshes, the spin–orbit part in its multicollinear form, which we trust less, differed from the projected form's by a median of 21%, and had the other sign for 6. In the projected form, second variation came within 10% of self-consistent runs for 56 of the 58 of those that had both."}, "notes": ["These values belong to the calculated collinear order, which may well not be the real one, and another order would have others.", "With so heavy an element, second variation can be a third off a self-consistent result.", "The anisotropy is for 0 K, and includes the dipolar energy. We haven't tested the orbital moments against measurements.", "The remaining notes are on the crystal's structure and ground state.", "In our tests on five chlorides and bromides, the gap in r²SCAN with a U was up to 1.5 eV too narrow.", "With spin–orbit coupling a gap in r²SCAN+U+rVV10 is usually too narrow, so it needn't be nearer the real one than the gap without.", "r²SCAN+U+rVV10 can choose the wrong magnetic order, or give one to a crystal that really has none."], "caution": "Some of these results are doubtful; see the notes after them.", "structure": {"cell": {"a": 7.97, "c": 22.142}, "sites": [["Na", "9d", 0.5, 0, 0.5], ["Tl", "9e", 0.5, 0, 0], ["V", "3b", 0, 0, 0.5], ["Cl", "6c", 0, 0, 0.2359], ["Cl", "18h", 0.1521, 0.8479, 0.5643]], "relaxed_in": "r²SCAN+U+rVV10 (U = 1 eV on V)", "starting_structure": "a calculated one from the Alexandria database"}, "values": {"anisotropy_constant_MJ_per_m3": -0.011, "anisotropy_energy_meV_per_magnetic_atom": -0.027, "easy_plane_at_right_angles_to": "c", "direction_is_clear_of_the_known_error": false, "spin_magnetisation_T": 0.09, "orbital_moments_μB": {"spins along c": {"V": -0.027}, "spins along a": {"V": -0.029}}}, "ground_state": {"method": "r²SCAN+U+rVV10", "program": "dft", "energy_above_hull_meV_per_atom": 41, "magnetic_order": "ferromagnetic", "kind_of_order_is_decided_in_this_method": false}, "notes_on_the_results": {"notes": ["Spin–orbit coupling is added to the collinear state by second variation. In r²SCAN the spin moments within atomic spheres are V 2.52 μB. This calculation leaves out the U, so its moments and gap differ from the ground state's. Without spin–orbit coupling, and on a rough k-mesh, the gap is about 1.4 eV.", "The spins come out lying in the plane at right angles to c. Along c they cost 0.0272 meV per magnetic atom more, so K = −0.0107 MJ/m³. K is less than semilocal functionals usually miss by in an insulator, so which direction is easier isn't settled.", "In meV per magnetic atom, the energy along a less that along c is made of −0.0265 from spin–orbit coupling in second variation and −0.0007 from the dipolar fields between the atoms (without a sample's shape). Half the change in each element's spin–orbit energy is Na +0.0000, Tl −0.0214, V −0.0085, Cl −0.0018. That splits what two elements cause together equally between them, and would add up to the first part if second order were exact.", "Orbital moments are means over a site's atoms, projected on orthogonalised (Löwdin) atomic orbitals, in second variation, and positive where parallel to the atom's spin.", "The anisotropy field 2|K|/M would be 0.313 T, but no field, magnetic hardness or energy product is given as a value, since K's sign isn't settled.", "The dipolar part is summed over the spin density of the run without spin–orbit coupling. It leaves out each atom's field on itself, taking an atom to be all the points that lie nearest to it. With touching spheres as the atoms, it would be +0.0001 meV per magnetic atom, in place of −0.0007.", "In its projected form, r²SCAN sees the spin density only along the direction that is being tested, so a tilt of the spins away from that direction has no exchange field.", "The finest k-mesh has 200 points, with a smearing of 0.05 eV. The directions are compared by their free energies at that smearing. The PAW data and the cutoff, of 429 eV, are the defaults of the DFT code.", "The remaining notes are on the crystal's structure and ground state.", "The magnetic order is undecided, since the lowest states are too close to rank with confidence. The spins lie 8.0 Å or more apart and hardly couple, so they would be paramagnetic at all but the lowest temperatures."]}, "run_times": {"this_property": ["r²SCAN single point (15 atoms, 25 k-points, spin-polarised): 7 s on 4 vCPUs (Intel Xeon).", "NumPy and SciPy, dipolar sum over the spin density: 9 s on 4 vCPUs (Intel Xeon).", "r²SCAN single point with force-theorem magnetic anisotropy, continued from the converged state, 2 runs (15 atoms, 25 k-points, spin-polarised): 19 s and 43 s (200-point k-mesh for the non-self-consistent bands) on 4 vCPUs (Intel Xeon).", "Together these used 5.2 vCPU-minutes."]}}